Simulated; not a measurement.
{"formula": "CsRb4KSb2", "space_group": "P-6m2", "property": "Mössbauer parameters", "of": {"nucleus": "121Sb"}, "method": {"name": "r²SCAN+rVV10", "program": "dft", "known_error": "In our tests its isomer shifts missed 16 measured ones by 0.5 mm/s on average, and its quadrupole couplings missed 83 measured ones of various elements, three of them Sb's, by 10% in the median."}, "notes": ["The parameters are for atoms at rest. Velocities are for the γ ray of 37.13 keV. The coupling is eQVzz, for the ground level's tabulated quadrupole moment Q of −543 mb (Stone, IAEA, INDC(NDS)-0833, 2021). A site's number counts its element's sites in the structure's order.", "The isomer shift is against InSb, from the density at the nucleus by a straight line that is fitted to the measured shifts of 16 sites. In our tests that line put InSb itself at +0.47 mm/s, and not at zero. How well it ranks similar crystals hasn't been tested.", "Spin–orbit coupling is left out, which can move the gradients at and beside Sb. In our tests it moved some heavy elements' by next to nothing, and Bi's in Bi₂Se₃ by over half."], "caution": "The crystal's structure or ground state is in some doubt; see the notes after the results.", "structure": {"cell": {"a": 6.336, "c": 11.086}, "sites": [["Cs", "1a", 0, 0, 0], ["Rb", "2h", "1/3", "2/3", 0.3332], ["Rb", "2i", "2/3", "1/3", 0.1651], ["K", "1b", 0, 0, 0.5], ["Sb", "1c", "1/3", "2/3", 0], ["Sb", "1f", "2/3", "1/3", 0.5]], "relaxed_in": "r²SCAN+rVV10", "starting_structure": "a calculated one from the Open Quantum Materials Database"}, "values": {"sites": {"Sb1": {"isomer_shift_mm_per_s": 0.74, "quadrupole_coupling_mm_per_s": -3.39, "Vzz_1e21_V_per_m2": 7.73, "asymmetry": 0, "Vzz_axis": "along c (towards a neighbouring Rb)"}, "Sb2": {"isomer_shift_mm_per_s": 0.7, "quadrupole_coupling_mm_per_s": 0.4, "Vzz_1e21_V_per_m2": -0.91, "asymmetry": 0, "Vzz_axis": "along c (towards a neighbouring Rb)"}}, "mean_isomer_shift_mm_per_s": 0.72}, "ground_state": {"method": "r²SCAN+rVV10", "program": "dft", "energy_above_hull_meV_per_atom": 41, "magnetic_order": "none"}, "notes_on_the_results": {"notes": ["By Löwdin's projections, Sb1's valence shell holds 1.68 s and 4.38 p electrons, of which the p orbital along the axis of Vzz holds 1.47 electrons, and the two across it 1.46 each on average; Sb2's valence shell holds 1.80 s and 4.72 p electrons, of which the p orbital along the axis of Vzz holds 1.56 electrons, and the two across it 1.58 each on average. These counts move charge from anions to cations, so they compare only between sites with like neighbours, and to about 0.03 electron. In our tests an imbalance of under 0.2 electron followed the gradient poorly. In a few test crystals an s electron was worth about −19 mm/s of shift, and a p electron +1.", "The remaining notes are on the crystal's structure and ground state.", "In r²SCAN+rVV10, a gap as narrow as this crystal's is often half the real one, or less."]}, "run_times": {"this_property": ["r²SCAN+rVV10 single point with electric field gradients (8 atoms, 144 k-points): 36 s on 4 vCPUs (Intel Xeon).", "r²SCAN+rVV10 single point (8 atoms, 144 k-points): 42 s on 4 vCPUs (Intel Xeon).", "Together these used 5.2 vCPU-minutes."]}}